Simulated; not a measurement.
{"formula": "RbAg2F5", "space_group": "C2/c", "property": "band gap", "method": {"name": "HSE06, without phonons or spin–orbit coupling", "program": "dft", "known_error": "We have no test on such magnets, and in our tests on 44 magnetic insulators of 3d metals HSE06 missed the measured gap by 0.7 eV on average."}, "notes": ["Coordinates of k are in the reciprocal axes of the conventional cell.", "The remaining notes are on the crystal's structure and ground state.", "r²SCAN can choose the wrong magnetic order, or give one to a crystal that really has none."], "caution": "The crystal's structure or ground state is in some doubt; see the notes after the results.", "structure": {"cell": {"a": 9.537, "b": 11.48, "c": 6.456, "beta": 126.37}, "sites": [["Rb", "4e", 0, 0.3387, 0.25], ["Ag", "4a", 0, 0, 0], ["Ag", "4c", 0.25, 0.25, 0], ["F", "4e", 0, 0.6777, 0.25], ["F", "8f", 0.163, 0.1316, 0.2305], ["F", "8f", 0.1923, 0.1205, 0.734]], "relaxed_in": "r²SCAN", "starting_structure": "a calculated one, made by putting other elements into a structure from the Materials Project or the Crystallography Open Database and relaxing it with the learned potential PET-OMat"}, "values": {"band_gap_eV": 2.54, "gap_type": "direct", "valence_top_at": "zone-boundary point k = (0, 0, 0.5)", "conduction_bottom_at": "zone-boundary point k = (0, 0, 0.5)", "least_direct_gap_eV": 2.54, "sizes_of_the_largest_moments_within_atomic_spheres_μB": {"Ag": 0.59, "F": 0.1}}, "ground_state": {"method": "r²SCAN", "program": "dft", "energy_above_hull_meV_per_atom": 41, "band_gap_eV": 0.75, "magnetic_order": "antiferromagnetic"}, "notes_on_the_results": {"notes": ["The remaining notes are on the crystal's structure and ground state.", "The crystal's relaxation moved far from the starting structure.", "The crystal's relaxation began in space group Imma with 16 atoms in the primitive cell, and didn't keep that symmetry.", "Against the structure on which the magnetic orders were first compared, the lowest one's relaxation strains the crystal by up to 5.5% and shifts atoms by up to 0.38 Å."]}, "run_times": {"this_property": ["HSE06 single point with band energies (16 atoms, 32 k-points, bands at 4 k-points, spin-polarised): 78 s on 16 vCPUs (Intel Xeon)."]}}